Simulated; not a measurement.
{"formula": "Hf5Te4", "space_group": "I4/m", "property": "relaxed structure and formation energy", "method": {"name": "r²SCAN", "program": "dft", "known_error": "On compounds other than oxides and halides in our tests, it missed measured formation enthalpies by 0.06 eV per atom and volumes by 1.6% on average. Its competing phases and elements may have used any of our builds. Put on one zero, their energies agreed within 0.13 meV per atom in nine of ten, but about one magnetic run in fifty ended in another state."}, "notes": ["A learned potential took the relaxation's first steps, and DFT finished it. No distortion of lower symmetry was looked for, except any that an order of spins or orbitals brings, so the crystal may be unstable against one.", "The values with spin–orbit coupling rest on a further run, with no atom moved. All the others leave it out.", "The hull is built from a list of measured and predicted phases of these elements, in the same method. Most of those were relaxed by a learned potential and then loosely by DFT, which in a few left the potential's cell as it was.", "In our tests the cohesive energies of 22 transition metals missed by 0.4 eV per atom on average, and a compound carries its elements' errors in proportion.", "The states at the Fermi level are averaged over about 0.1 eV.", "A label such as Hf1 counts that element's sites, in the structure's order.", "The formation energy is relative to hcp Hf and trigonal Te.", "Our list of phases has no other structure of this formula, so none was compared."], "structure": {"cell": {"a": 10.708, "c": 3.802}, "sites": [["Hf", "2a", 0, 0, 0], ["Hf", "8h", 0.3106, 0.3691, 0], ["Te", "8h", 0.0524, 0.2836, 0]], "relaxed_in": "r²SCAN", "before_relaxation": {"source": "a calculated one from the Materials Project", "space_group": "I4/m", "cell": {"a": 10.704, "c": 3.788}, "sites": [["Hf", "2a", 0, 0, 0], ["Hf", "8h", 0.3102, 0.3681, 0], ["Te", "8h", 0.0516, 0.284, 0]]}}, "values": {"formation_energy_eV_per_atom": -0.72, "energy_above_hull_meV_per_atom": 27, "cohesive_energy_eV_per_atom": 5.26, "band_gap_eV": 0.0, "states_at_fermi_level_per_eV_per_atom": 0.58, "unenhanced_sommerfeld_coefficient_mJ_per_K2_per_mol_of_atoms": 1.37, "density_g_per_cm3": 10.69, "volume_Å3_per_atom": 24.22, "magnetic_order": "none", "formation_energy_with_spin_orbit_eV_per_atom": -0.714, "band_gap_with_spin_orbit_eV": 0.0, "states_at_fermi_level_with_spin_orbit_per_eV_per_atom": 0.59, "dimensions_of_bonding": 3, "is_polar": false, "nearest_neighbours_Å": {"Hf–Te": 2.91}, "neighbours": {"Hf1": "4 Te at 3.09 Å and 8 Hf at 3.11 Å", "Hf2": "5 Te at 2.91 Å and 6 Hf (2 at 3.11, 2 at 3.43 and 2 at 3.49 Å)", "Te": "6 Hf (5 at 2.91 and 1 at 3.09 Å)"}, "lowest_mixture_of_other_formulas": [{"formula": "Hf3Te2", "space_group": "I4/mmm", "share_of_atoms": 0.833, "formation_energy_eV_per_atom": -0.698, "structure_is_from": "the Materials Project"}, {"formula": "HfTe2", "space_group": "P-3m1", "share_of_atoms": 0.167, "formation_energy_eV_per_atom": -0.994, "structure_is_from": "the Materials Project"}], "energy_above_that_mixture_meV_per_atom": 27}, "notes_on_the_results": {"notes": ["Through its 4 Te, Hf1 shares edges with 8 Hf, and corners with 4 Hf (Hf–Te–Hf 119°). Through its 5 Te, Hf2 shares edges with 8 Hf, and corners with 9 Hf (Hf–Te–Hf 119 to 138°).", "The relaxed crystal is itself among the listed phases, one from the Materials Project, and the Materials Project or the COD lists a sample in its space group.", "No lower state came from starting with parallel or opposed spins."]}, "run_times": {"relaxation_and_ground_state": ["r²SCAN single point, 7 runs (9 atoms): from 10 s (160 k-points, light settings) to 19 s (160 k-points, spin-polarised, light settings) on 4 vCPUs (AMD EPYC), summing to 1.8 min.", "r²SCAN single point, 6 runs: from 11 s (9 atoms, 160 k-points, spin-polarised, light settings) to 48 s (18 atoms, 96 k-points, spin-polarised, light settings) on 16 vCPUs (AMD EPYC), summing to 1.9 min.", "r²SCAN relaxation (9 atoms, 180 k-points, 4 steps): 11 s on 16 vCPUs (AMD EPYC).", "r²SCAN single point with band energies (9 atoms, 320 k-points, bands at 166 k-points): 18 s on 16 vCPUs (AMD EPYC).", "r²SCAN single point with density of states (9 atoms, 81 k-points, 648-point k-mesh for the density of states): 19 s on 4 vCPUs (AMD EPYC).", "r²SCAN+SOC single point with density of states (9 atoms, 81 k-points, 648-point k-mesh for the density of states): 29 s on 16 vCPUs (AMD EPYC).", "Together these used 55 vCPU-minutes."]}}